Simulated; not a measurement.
{"formula": "Na2CaAsF", "space_group": "P4/mmm", "property": "spin–orbit splittings at the band edges", "method": {"name": "r²SCAN with spin–orbit coupling", "program": "dft", "known_error": "In our tests on 11 semiconductors with no atom heavier than tellurium, r²SCAN's split-off energies were typically 5% under the measured ones (in Carrier and Wei, arXiv:cond-mat/0403409), while its gaps are usually too narrow, and its spin splittings have had only one test against measurement (Sakano et al., arXiv:1205.3005)."}, "notes": ["The bands, and so the gap, were made self-consistent with spin–orbit coupling, with no atom moved.", "The crystal has an inversion, which with time reversal keeps every level twofold, so no band's spins are split.", "The remaining notes are on the crystal's structure and ground state.", "The gap in r²SCAN is typically 20 to 30% too narrow, by our tests."], "values": {"r²SCAN_gap_without_the_coupling_eV": 1.75, "r²SCAN_gap_with_the_coupling_eV": 1.67, "valence_top_at": "Z", "conduction_bottom_at": "Γ", "valence_spin_splitting_meV": 0, "valence_spin_splitting_coefficient_α_eV_Å": 0, "conduction_spin_splitting_meV": 0, "conduction_spin_splitting_coefficient_α_eV_Å": 0}, "structure": {"cell": {"a": 4.431, "c": 4.827}, "sites": [["Na", "2e", 0, 0.5, 0.5], ["Ca", "1a", 0, 0, 0], ["As", "1c", 0.5, 0.5, 0], ["F", "1b", 0, 0, 0.5]], "relaxed_in": "r²SCAN", "starting_structure": "a calculated one from the Alexandria database"}, "ground_state": {"method": "r²SCAN", "program": "dft", "energy_above_hull_meV_per_atom": 41, "magnetic_order": "none"}, "notes_on_the_results": {"notes": ["Without the coupling, neither edge is a threefold level that lies clear of the other bands, so no split-off energy is given."]}, "run_times": {"this_property": ["r²SCAN+SOC single point with band energies (5 atoms, 5×5×5 k-mesh, with a search for the band edges over many further k-points): 4 s on 16 vCPUs (Intel Xeon)."]}}